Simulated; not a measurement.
{"formula": "Ga3AlAs4", "space_group": "P-43m", "property": "a dopant's or impurity's charge states, levels and formation energy", "of": {"defect": "C on Al's site"}, "series": ["Guests on Al's site in Ga3AlAs4 (P-43m)", "C on Al's site in different crystals"], "results": {"r²SCAN": {"method": {"name": "r²SCAN supercell at one k-point, searched from several starting structures in PBEsol, corrected for its size, and set against HSE06's band edges, with the energies of the states that are stable or nearly so from a larger supercell of 96 atoms at four k-points", "program": "VASP 6.6.1 for the supercells and the alignment of the band edges, and our DFT code for the host's permittivities, gap in HSE06 and competing phases, with our own scripts for the search, the relaxations and the size correction", "known_error": "As it's run here, 16 levels of single donors were 0.12 eV from measured ones on average, or 39% of their mean depth. It gave no value for 4 more, which may be the harder ones. The tests of the method as it's run here weren't blind: the calculation, and our rules for which values count, were refined after results on those cases had been seen, though nothing was fitted to them. With earlier builds and no larger supercell, a blind test missed our pass mark on 20 donors, whose depths were 0.15 eV from measured ones on average (75% of the mean depth). Formation energies were checked only for 8 interstitial 3d metals in Si, and were 0.43 eV (16%) from measured ones on average, and mostly too low.", "formation_energies": "They are VASP's, all raised by 0.02 eV, which is our DFT code's difference from it on single points at a charge of +1, each with its own elements. That is because VASP's PAW files here are lighter."}, "values": {"host_band_gap_in_HSE06_eV": 1.67, "stable_charges": [1, 0, -1], "transition_levels": [{"charges": "+1/0", "above_valence_band_eV": 1.16, "below_conduction_band_eV": 0.52}, {"charges": "0/-1", "above_valence_band_eV": 1.33, "below_conduction_band_eV": 0.34}], "formation_energy_with_fermi_level_at_valence_band_top_eV": {"+1": 3.11, "0": 4.27, "-1": 5.6, "-2": 7.83}, "formation_energy_with_fermi_level_in_mid_gap_eV": 3.95, "growth_for_these_energies": {"favours_the_defect": "most", "chemical_potentials_from_elements_at_0_K_eV": {"C": 0.0, "Al": -1.25}, "in_equilibrium_with": ["elemental As", "elemental C", "solid AlAs from the Materials Project"]}, "unpaired_electrons": {"+1": 0, "0": 1, "-1": 0}}, "bader_charges": {"method": "Bader's partition of r²SCAN's density in our DFT code, on VASP's structures and spins, in units of e. They are usually much smaller than formal charges.", "by_the_cell's_charge": {"+1": {"guest": -0.83, "atom_that_it_replaces": 2.1, "nearest_neighbours": [{"element": "As", "count": 4, "mean_charge": -0.26, "in_the_perfect_crystal": -1.1}]}, "0": {"guest": -0.7, "atom_that_it_replaces": 2.1, "nearest_neighbours": [{"element": "As", "count": 4, "mean_charge": -0.36, "in_the_perfect_crystal": -1.1}]}, "−1": {"guest": -0.98, "atom_that_it_replaces": 2.1, "nearest_neighbours": [{"element": "As", "count": 3, "mean_charge": -0.21, "in_the_perfect_crystal": -1.1}]}}}, "second_code": {"method": "Our DFT code repeated the stable states in r²SCAN as single points on VASP's structures and spins, with its own PAW files and its own energies of the elements. It then searched each for a lower electronic state, with the spin free and the atoms held. The structures, the band edges, any change in a larger supercell and any hydrogen-like estimate are taken from the first calculation, so those aren't checked.", "levels_above_valence_band": {"(+1/0)": {"VASP_eV": 1.16, "dft_eV": 1.16, "difference_as_percent_of_the_gap": 0.5}, "(0/−1)": {"VASP_eV": 1.33, "dft_eV": 1.32, "difference_as_percent_of_the_gap": -0.5}}, "formation_energy_from_the_elements_in_mid_gap": {"VASP_eV": 5.18, "dft_eV": 5.2, "difference_as_percent": 0.4}, "search_by_charge": {"+1": "It found no state more than 0.05 eV lower.", "0": "It found no state more than 0.05 eV lower.", "−1": "It found no state more than 0.05 eV lower."}}, "g0w0": {"method": "Our DFT code ran G₀W₀ from r²SCAN, without spin–orbit coupling, on the host's own cell, with a k-mesh of 3×3×3, and on the defect's closed shells, with the supercell's 48 sites and one k-point. A closed shell's quasiparticle gives the level with the atoms held, and our own code corrects that for the cell's size, taking its charge as a point. VASP's energy of the relaxation that follows is added where an electron leaves, and subtracted where one arrives. A level that takes several electrons at once is the mean of its steps. These levels weren't converged in the cell's size or checked against measurements, and a d or f level can depend strongly on the functional from which G₀W₀ starts.", "host's_gap_eV": 1.77, "levels": {"(+1/0)": {"r²SCAN's_level_as_percent_of_HSE06's_gap": 69, "G₀W₀'s_level_above_its_valence_band_eV": 1.35, "as_percent_of_its_gap": 76, "steps": [{"from_charge": 1, "to_charge": 0, "G₀W₀'s_level_with_the_atoms_held_eV": 1.67, "r²SCAN's_relaxation_energy_eV": 0.18, "change_in_a_larger_supercell_eV": -0.14}]}, "(0/−1)": {"r²SCAN's_level_as_percent_of_HSE06's_gap": 79, "G₀W₀'s_level_above_its_valence_band_eV": 1.38, "as_percent_of_its_gap": 78, "steps": [{"from_charge": -1, "to_charge": 0, "G₀W₀'s_level_with_the_atoms_held_eV": 0.96, "r²SCAN's_relaxation_energy_eV": 0.41, "change_in_a_larger_supercell_eV": 0.01}]}}}}, "HSE06": {"method": {"name": "HSE06 supercell at one k-point, with the atoms relaxed from where r²SCAN left them after a search in PBEsol, and corrected for its size, with r²SCAN's changes of energy in a larger supercell of 96 atoms at four k-points", "program": "Our DFT code, after the semilocal runs in VASP 6.6.1, with our own scripts for the search, the relaxations and the size correction", "known_error": "As it's run here, 19 levels of single donors were 0.10 eV from measured ones on average, or 32% of their mean depth. It gave no value for 1 more, which may be the harder ones. The tests of the method as it's run here weren't blind: the calculation, and our rules for which values count, were refined after results on those cases had been seen, though nothing was fitted to them. With an earlier build of VASP, no larger supercell and the atoms held, a blind test missed our pass mark on 20 donors, whose depths were 0.13 eV from measured ones on average (59% of the mean depth)."}, "values": {"host_band_gap_eV": 1.67, "stable_charges": [1, 0, -1], "transition_levels": [{"charges": "+1/0", "above_valence_band_eV": 1.31, "below_conduction_band_eV": 0.36}, {"charges": "0/-1", "above_valence_band_eV": 1.33, "below_conduction_band_eV": 0.34}], "capture_of_a_carrier": {"check_of_the_relaxation_energy": {"method": "r²SCAN in VASP, on its own structures, corrected for each cell's size", "in_the_first_supercell_at_one_k_point_eV": 0.14, "in_96_atoms_with_four_k_points_eV": 0.15}, "charge_before": 0, "captures": "hole", "zero_phonon_line_eV": 1.31, "relaxation_energy_eV": 0.17, "mean_phonon_energy_meV": 26, "huang_rhys_factor": 6.4, "classical_barrier_to_nonradiative_capture_eV": 1.93, "emission_peak_if_radiative_eV": 1.14, "emission_width_at_300_K_eV": 0.23}}}, "DD-RSH-CAM": {"method": {"name": "DD-RSH-CAM supercell at one k-point, with the atoms relaxed from where r²SCAN left them after a search in PBEsol, and corrected for its size, with r²SCAN's changes of energy in a larger supercell of 96 atoms at four k-points", "program": "Our DFT code, after the semilocal runs in VASP 6.6.1, with our own scripts for the search, the relaxations and the size correction", "known_error": "As it's run here, 20 levels of single donors were 0.15 eV from measured ones on average, or 50% of their mean depth, and mostly too deep. The tests of the method as it's run here weren't blind: the calculation, and our rules for which values count, were refined after results on those cases had been seen, though nothing was fitted to them. With an earlier build of VASP, no larger supercell and the atoms held, a blind test missed our pass mark on 17 donors, whose depths were 0.19 eV from measured ones on average (79% of the mean depth)."}, "values": {"host_band_gap_eV": 1.89, "stable_charges": [1, 0, -1], "transition_levels": [{"charges": "+1/0", "above_valence_band_eV": 1.26, "below_conduction_band_eV": 0.63}, {"charges": "0/-1", "above_valence_band_eV": 1.47, "below_conduction_band_eV": 0.42}], "capture_of_a_carrier": {"check_of_the_relaxation_energy": {"method": "r²SCAN in VASP, on its own structures, corrected for each cell's size", "in_the_first_supercell_at_one_k_point_eV": 0.14, "in_96_atoms_with_four_k_points_eV": 0.15}, "charge_before": 0, "captures": "hole", "zero_phonon_line_eV": 1.26, "relaxation_energy_eV": 0.17, "mean_phonon_energy_meV": 27, "huang_rhys_factor": 6.2, "classical_barrier_to_nonradiative_capture_eV": 1.78, "emission_peak_if_radiative_eV": 1.1, "emission_width_at_300_K_eV": 0.23}}}}, "formation_energy_from_the_elements_in_mid_gap": {"about": "The guest comes from its element at 0 K, and any atom that it replaces returns to its own, so no compound limits their chemical potentials. The Fermi level is in the middle of HSE06's gap, and each method has its own lowest charge there. The elements have r²SCAN's structures and magnetic orders in each method, but for weak moments and moves worth under 0.05 eV, and any change that r²SCAN found in a larger supercell is added in each. Unless it's noted otherwise, the r²SCAN and rev-vdW-DF2 values are VASP's, shifted by our DFT code's difference from it on single points in r²SCAN. The HSE06 value comes from the same code and supercells as its levels, with no dispersion forces. The rev-vdW-DF2 value comes from single points in VASP on r²SCAN's structures and spins, at each charge within 0.5 eV of the lowest in r²SCAN. HSE06's and rev-vdW-DF2's formation energies haven't been checked against measurements.", "r²SCAN": {"program": "VASP, shifted towards our DFT code", "charge": 1, "energy_eV": 5.2}, "HSE06": {"program": "our DFT code", "charge": 1, "energy_eV": 5.18, "by_charge_with_fermi_level_at_valence_band_top_eV": {"+1": 4.34, "0": 5.65, "−1": 6.98}}, "rev-vdW-DF2": {"program": "VASP, shifted towards our DFT code", "charge": 1, "energy_eV": 4.53}, "agreement": {"on_the_sign": "they agree", "spread_eV": 0.67, "spread_as_percent_of_the_mean_size": 13}}, "explaining_quantities": {"about": "These are for the first supercell, and the charges that came out stable, except those whose energy is only an estimate. Each functional relaxes from the last one's structure, and stops once it's predicted to gain under 8 meV more (16 in r²SCAN, after its first step), so distances may be a few hundredths of an Å off its own minimum, or still the last one's. One k-point can split bonds that should be equal, by as much as 6% for a soft centre in a narrow gap, and so a splitting of that size doesn't show a real distortion. A guest's move off its site may be false too. Orbitals are Kohn–Sham ones at the supercell's one k-point, which misses the band edges, and count from that functional's own valence-band top with no correction for the cell's charge, so they aren't transition levels. The nearest atoms needn't all be bonded.", "host_band_edges_on_r²SCAN's_structure_with_the_mean_potentials_aligned": {"r²SCAN": {"valence_band_top_eV": 0.0, "conduction_band_bottom_eV": 1.28}, "HSE06": {"valence_band_top_eV": -0.18, "conduction_band_bottom_eV": 1.49}}, "host_static_permittivity_in_r²SCAN_principal_values": [12.6, 12.6, 12.6], "r²SCAN": {"moments_and_shares": "within VASP's atomic spheres", "nearest_atoms_of_the_replaced_atom_Å": {"As": [2.45, 2.45, 2.45, 2.45]}, "by_charge": {"+1": {"nearest_atoms_Å": {"As": [2.1, 2.1, 2.11, 2.11]}, "guest_off_its_site_Å": 0.02, "largest_move_of_a_host_atom_Å": 0.36, "the_cell's_moment_μB": 0, "highest_filled_orbital": {"eV": -0.6, "percent_on_the_guest": 0}, "lowest_empty_orbital": {"eV": 1.36, "percent_on_the_guest": 20}}, "0": {"nearest_atoms_Å": {"As": [2.14, 2.16, 2.16, 2.17]}, "guest_off_its_site_Å": 0.01, "largest_move_of_a_host_atom_Å": 0.31, "the_cell's_moment_μB": 1, "moment_on_the_guest_μB": 0.14, "highest_filled_orbital": {"eV": 1.14, "percent_on_the_guest": 20}, "lowest_empty_orbital": {"eV": 1.44, "percent_on_the_guest": 20}}, "-1": {"nearest_atoms_Å": {"As": [1.98, 1.98, 1.99], "Ga": [3.19]}, "guest_off_its_site_Å": 1.06, "largest_move_of_a_host_atom_Å": 0.34, "the_cell's_moment_μB": 0, "highest_filled_orbital": {"eV": 0.58, "percent_on_the_guest": 37}, "lowest_empty_orbital": {"eV": 1.85, "percent_on_the_guest": 7}}}}, "HSE06": {"moments_and_shares": "Hirshfeld's and Voronoi's, in our DFT code", "nearest_atoms_of_the_replaced_atom_Å": {"As": [2.45, 2.45, 2.45, 2.45]}, "by_charge": {"+1": {"nearest_atoms_Å": {"As": [2.1, 2.1, 2.1, 2.11]}, "guest_off_its_site_Å": 0.02, "largest_move_of_a_host_atom_Å": 0.37, "the_cell's_moment_μB": 0, "highest_filled_orbital": {"eV": -0.65, "percent_on_the_guest": 0}, "lowest_empty_orbital": {"eV": 1.82, "percent_on_the_guest": 12}}, "0": {"nearest_atoms_Å": {"As": [2.14, 2.16, 2.16, 2.17]}, "guest_off_its_site_Å": 0.01, "largest_move_of_a_host_atom_Å": 0.31, "the_cell's_moment_μB": 1, "moment_on_the_guest_μB": 0.13, "highest_filled_orbital": {"eV": 1.28, "percent_on_the_guest": 13}, "lowest_empty_orbital": {"eV": 1.87, "percent_on_the_guest": 12}}, "-1": {"nearest_atoms_Å": {"As": [1.98, 1.98, 1.98], "Ga": [3.19]}, "guest_off_its_site_Å": 1.05, "largest_move_of_a_host_atom_Å": 0.35, "the_cell's_moment_μB": 0, "highest_filled_orbital": {"eV": 0.55, "percent_on_the_guest": 38}, "lowest_empty_orbital": {"eV": 2.23, "percent_on_the_guest": 4}}}}, "DD-RSH-CAM": {"moments_and_shares": "Hirshfeld's and Voronoi's, in our DFT code", "nearest_atoms_of_the_replaced_atom_Å": {"As": [2.45, 2.45, 2.45, 2.45]}, "by_charge": {"+1": {"nearest_atoms_Å": {"As": [2.09, 2.09, 2.09, 2.1]}, "guest_off_its_site_Å": 0.02, "largest_move_of_a_host_atom_Å": 0.37, "the_cell's_moment_μB": 0, "highest_filled_orbital": {"eV": -0.62, "percent_on_the_guest": 0}, "lowest_empty_orbital": {"eV": 1.79, "percent_on_the_guest": 12}}, "0": {"nearest_atoms_Å": {"As": [2.13, 2.15, 2.15, 2.16]}, "guest_off_its_site_Å": 0.01, "largest_move_of_a_host_atom_Å": 0.31, "the_cell's_moment_μB": 1, "moment_on_the_guest_μB": 0.14, "highest_filled_orbital": {"eV": 1.2, "percent_on_the_guest": 13}, "lowest_empty_orbital": {"eV": 1.86, "percent_on_the_guest": 12}}, "-1": {"nearest_atoms_Å": {"As": [1.97, 1.97, 1.97], "Ga": [3.18]}, "guest_off_its_site_Å": 1.07, "largest_move_of_a_host_atom_Å": 0.35, "the_cell's_moment_μB": 0, "highest_filled_orbital": {"eV": 0.51, "percent_on_the_guest": 36}, "lowest_empty_orbital": {"eV": 2.26, "percent_on_the_guest": 4}}}}}, "structure": {"host": {"relaxed_in": "r²SCAN", "relaxed_by": "our DFT code", "cell": {"a": 5.671}, "sites": [["Ga", "3c", 0, 0.5, 0.5], ["Al", "1a", 0, 0, 0], ["As", "4e", 0.2498, 0.2498, 0.2498]], "starting_structure": "an ordered model of a disordered alloy, made by putting other elements into a structure from the Materials Project or the Crystallography Open Database and relaxing it with the learned potential PET-OMat"}, "defect_in_r²SCAN": {"supercell_vectors_Å": [[-5.671, -5.671, 5.671], [-5.671, 5.671, 5.671], [-5.671, 0.0, -11.342]], "the_16_nearest_atoms_from_the_guest_by_charge_Å": {"+1": [["As", -1.21, -1.21, 1.21], ["As", -1.22, 1.22, -1.21], ["As", 1.22, 1.22, 1.21], ["As", 1.23, -1.21, -1.22], ["Ga", 0.06, -2.77, 2.76], ["Ga", -0.05, -2.77, -2.76], ["Ga", -0.05, 2.76, 2.78], ["Ga", -2.77, -2.77, -0.06], ["Ga", 0.06, 2.76, -2.78], ["Ga", -2.78, 2.76, 0.06], ["Ga", -2.78, -0.06, -2.77], ["Ga", 2.79, 2.76, -0.06], ["Ga", 2.77, -2.77, 0.06], ["Ga", 2.79, -0.06, 2.76], ["Ga", -2.78, 0.05, 2.8], ["Ga", 2.78, 0.05, -2.8]], "0": [["As", -1.23, -1.24, 1.23], ["As", 1.25, -1.25, -1.25], ["As", -1.25, 1.25, -1.25], ["As", 1.26, 1.25, 1.25], ["Ga", 0.03, -2.77, 2.76], ["Ga", -2.76, -2.77, -0.03], ["Ga", -0.01, 2.77, 2.77], ["Ga", -0.01, -2.77, -2.78], ["Ga", -2.78, 2.77, 0.02], ["Ga", 0.03, 2.77, -2.78], ["Ga", -2.77, 0.02, 2.78], ["Ga", -2.77, 0.0, -2.78], ["Ga", 2.78, -2.77, 0.01], ["Ga", 2.79, 0.0, 2.77], ["Ga", 2.79, 2.77, -0.03], ["Ga", 2.78, 0.02, -2.8]], "-1": [["As", -0.67, 1.74, -0.68], ["As", -0.68, -0.69, 1.74], ["As", 1.73, -0.69, -0.69], ["Ga", -2.21, 0.6, -2.22], ["Ga", -2.21, -2.22, 0.6], ["Ga", 0.59, -2.23, -2.22], ["As", 1.94, 1.97, 1.94], ["As", -3.64, -0.81, -0.81], ["As", -0.82, -0.82, -3.66], ["As", -0.82, -3.67, -0.82], ["Ga", 0.68, 3.34, -2.12], ["Ga", -2.12, 3.34, 0.66], ["Ga", 0.65, -2.13, 3.35], ["Ga", 3.35, -2.13, 0.65], ["Ga", -2.12, 0.64, 3.38], ["Ga", 3.38, 0.64, -2.13]]}}}, "notes": {"on all the methods": ["Charges from +1 to −3 were calculated, in a supercell of 48 atoms whose images lie 9.8 Å apart. There, at one mean-value k-point, away from Γ, VASP relaxed 45 defect structures with PBEsol, and then, with r²SCAN, the best at each charge that the defect held. A relaxation stops, often at its first step in the second functional, once it is predicted to gain under 4 meV more in the first or 8 meV in the second (16 after its first step), and that gain is counted. One that runs out of steps may have up to 50 meV left. The size correction (after Kumagai and Oba) uses a static permittivity of 12.6. Of the structures in PBEsol, 20 began from random distortions, at charges of +1, 0 and −1. Where PBEsol left other forms near the best there, the lowest few were relaxed in r²SCAN too. Last, six in PBEsol began from the best structure of a nearby charge. That stage found no clearly lower state that is counted.", "Only the nearest neighbours are listed, so longer bonds may be left out.", "Every value leaves out spin–orbit coupling, which in r²SCAN narrows the host's gap by 0.10 eV (8%).", "The host was relaxed with its symmetry kept. On a coarser k-mesh that both codes took, VASP's gap with the supercell's PAW files differs from our DFT code's in HSE06 by −0.017 eV (−1.0%), and in DD-RSH-CAM by −0.084 eV (−4.5%). The conduction-band bottom is set by our DFT code's gap, so depths below it from VASP's cells would change by as much against VASP's own.", "DD-RSH-CAM's share of exact exchange comes from the electronic permittivity in r²SCAN, and wasn't made self-consistent. Fitted to the screening in the random-phase approximation on r²SCAN's bands, its inverse range is 1.20 Å⁻¹.", "The search can still miss a lower structure. In 91 settled defects of a random sample, twelve further random starting structures at each charge that they held lowered the least energy at some Fermi level by over 0.1 eV in 11, in r²SCAN's first supercell. The median of those falls was 0.4 eV (17% of the gap), and the largest 1.9 eV. Counting unstable charges too, 27 of 424 states fell by over 0.1 eV. This record's values include no such further random structures.", "To scale any error here, 0.1 eV is 6% of this crystal's gap in HSE06. The tests and other runs of ours that the methods' notes cite mostly used earlier builds of the programs."], "on r²SCAN": ["Aligned by the mean electrostatic potential, HSE06's valence-band top lies 0.18 eV below r²SCAN's, and its conduction-band bottom 0.21 eV above r²SCAN's, whose gap is 1.28 eV with the supercell's settings. Unless it is said below, a deep level stays put while those edges move, so its depth changes by that edge's shift.", "With r²SCAN, VASP also relaxed the states that are stable or nearly so in a larger supercell, of 96 atoms whose images lie 13.9 Å apart, and corrected them likewise. That changed their energies by +0.09 eV at +1, −0.05 eV at 0 and −0.05 eV at −1. In that cell they and the perfect crystal were last relaxed with four k-points in place of one, which by itself changed their energies by up to 0.05 eV. The results include those changes, while the structures and the relaxation that follows a capture are the first cell's. Any other charge takes the change of the nearest one that was repeated. Counting from the valence-band top, the first cell alone gave (+1/0) at 1.29 eV; (0/−1) at 1.32 eV. A still larger cell might move (+1/0) by up to as much again, either way.", "At a charge of +1, it has 4 As at 2.11 Å, where Al had 4 As at 2.45 Å. At a charge of 0, with one unpaired electron and 40% of the atoms' spin on one C and one As, it has 4 As at 2.14 to 2.17 Å, where Al had 4 As at 2.45 Å. At a charge of −1, it has 3 As at 1.98 Å, where Al had 4 As at 2.45 Å (of which 1 As is now 3.38 Å away), and lies 1.1 Å off the site.", "These energies put the crystal 3 meV per atom above its competing phases of other formulas, which is within the functional's error, so it is taken as level with them, which narrows the chemical potentials' range or fixes them.", "Of that relaxation, 0.03 eV is the correction for the cell's size, mostly for the ions' polarisation beyond it. The motion and its forces are only those within the cell. By the forces that set off that motion, the phonons' mean energy is 23 meV, and so the Huang–Rhys factor is 5.8. That makes the band 0.13 eV wide at half its height in the cold, and 0.20 eV at 300 K. The two states' parabolas cross 1.9 eV up, which is the classical barrier to capture without light. Any error in HSE06's gap passes into these energies. Stiff modes rule the phonons' mean energy, so the Huang–Rhys factor is a lower bound. In our tests of an earlier version of this method in GaN, emission peaks were 0.15 to 0.9 eV too low, or 4 to 26% of its gap.", "With the Fermi level at the valence-band top, the formation energy is 10.04 eV at a charge of −3. By these runs that charge is never stable, and in a larger cell the defect may not keep it.", "The charge 0 is stable by only 0.09 eV, which is within this method's error, so it may not be stable at all.", "The chemical potentials rest on energies at 0 K in r²SCAN, by our DFT code, of the elements, the host and any competing phases, each relaxed within its symmetry and searched for lower magnetic states in small cells. Those phases were picked from lists of known and predicted crystals by earlier calculations and learned potentials' estimates, so one may have been missed. Unmeasured cells that seem to be only the host with a little of the guest weren't counted."], "on HSE06": ["Our DFT code then relaxed the perfect cell and five of the defect's structures in HSE06, on the same lattice. The perfect cell's atoms hardly moved. The valence-band top and the gap of 1.67 eV are HSE06's by our DFT code for the crystal's own cell, whose atoms were relaxed likewise, but on a k-mesh and with its symmetry kept. That hardly changed the gap.", "At each structure's end our DFT code searched for a lower electronic state, with the net spin free. The atoms were held in that search, so it can miss a state that is lower only once they have moved. For the states that count it found none more than 0.03 eV lower.", "With r²SCAN, VASP also relaxed the states that are stable or nearly so in a larger supercell, of 96 atoms whose images lie 13.9 Å apart, and corrected them likewise. That changed their energies by +0.09 eV at +1, −0.05 eV at 0 and −0.05 eV at −1. In that cell they and the perfect crystal were last relaxed with four k-points in place of one, which by itself changed their energies by up to 0.05 eV. HSE06 wasn't run in that cell, and its energies at those charges are given the same changes. A still larger cell might move a level by up to as much again, either way. Any other charge takes the change of the nearest one that was repeated.", "As the Fermi level rises through the gap, the defect's charge goes from +1 to 0, then −1. (+1/0) lies 1.31 eV above the valence-band top and 0.36 eV below the conduction-band bottom. (0/−1) lies 1.33 eV above the valence-band top and 0.34 eV below the conduction-band bottom.", "At a charge of +1, it has 4 As at 2.10 Å, where Al had 4 As at 2.45 Å. At a charge of 0, with one unpaired electron and 56% of the atoms' spin on one C and four As, it has 4 As at 2.14 to 2.17 Å, where Al had 4 As at 2.45 Å. At a charge of −1, it has 3 As at 1.98 Å, where Al had 4 As at 2.45 Å (of which 1 As is now 3.33 Å away), and lies 1.0 Å off the site.", "The defect's own relaxation in HSE06 gained 0.00 eV at +1, 0.00 eV at 0, 0.01 eV at −1, 0.01 eV at −2 and 0.01 eV at −3.", "At a charge of 0 the defect can capture a hole from the valence-band top, which frees 1.31 eV. The atoms then move, by 1.7 amu^½ Å in mass-weighted distance, and give 0.17 eV to phonons, so the emission peaks at 1.14 eV. Of that relaxation, 0.03 eV is the correction for the cell's size, mostly for the ions' polarisation beyond it. The motion and its forces are only those within the cell. By the forces that set off that motion, the phonons' mean energy is 26 meV, and so the Huang–Rhys factor is 6.4. That makes the band 0.16 eV wide at half its height in the cold, and 0.23 eV at 300 K. The two states' parabolas cross 1.9 eV up, which is the classical barrier to capture without light. Any error in HSE06's gap passes into these energies. Stiff modes rule the phonons' mean energy, so the Huang–Rhys factor is a lower bound. This hybrid's light, as it's calculated here, wasn't checked against measurement.", "The charge 0 is stable by only 0.01 eV, which is within this method's error, so it may not be stable at all."], "on DD-RSH-CAM": ["Our DFT code then relaxed the perfect cell and five of the defect's structures in DD-RSH-CAM, on the same lattice. The perfect cell's atoms moved by up to 0.01 Å, which gained 0.01 eV, and the defect's structures were given the same moves beforehand. The valence-band top and the gap of 1.89 eV are DD-RSH-CAM's by our DFT code for the crystal's own cell, whose atoms were relaxed likewise, but on a k-mesh and with its symmetry kept. That widened the gap by 0.01 eV. DD-RSH-CAM's share of exact exchange falls from 100% at short range to 9% at long range, which is the inverse of the crystal's electronic permittivity, and is half way between at 0.4 Å.", "At each structure's end our DFT code searched for a lower electronic state, with the net spin free. The atoms were held in that search, so it can miss a state that is lower only once they have moved. For the states that count it found none more than 0.03 eV lower.", "With r²SCAN, VASP also relaxed the states that are stable or nearly so in a larger supercell, of 96 atoms whose images lie 13.9 Å apart, and corrected them likewise. That changed their energies by +0.09 eV at +1, −0.05 eV at 0 and −0.05 eV at −1. In that cell they and the perfect crystal were last relaxed with four k-points in place of one, which by itself changed their energies by up to 0.05 eV. DD-RSH-CAM wasn't run in that cell, and its energies at those charges are given the same changes. A still larger cell might move a level by up to as much again, either way. Any other charge takes the change of the nearest one that was repeated.", "As the Fermi level rises through the gap, the defect's charge goes from +1 to 0, then −1. (+1/0) lies 1.26 eV above the valence-band top and 0.63 eV below the conduction-band bottom. (0/−1) lies 1.47 eV above the valence-band top and 0.42 eV below the conduction-band bottom.", "That puts (+1/0) 0.52 eV and (0/−1) 0.34 eV below HSE06's conduction-band bottom.", "At a charge of +1, it has 4 As at 2.09 Å, where Al had 4 As at 2.45 Å. At a charge of 0, with one unpaired electron and 56% of the atoms' spin on one C and four As, it has 4 As at 2.13 to 2.16 Å, where Al had 4 As at 2.45 Å. At a charge of −1, it has 3 As at 1.97 Å, where Al had 4 As at 2.45 Å (of which 1 As is now 3.32 Å away), and lies 1.1 Å off the site.", "At a charge of −3 it can rearrange, but the best such structure that was found misses being stable by 0.78 eV where it comes nearest: it has 3 As at 1.92 to 1.94 Å, where Al had 4 As at 2.45 Å (of which 1 As is now 3.38 Å away), and lies 1.2 Å off the site, and one As atom has moved 0.9 Å towards the defect's site.", "The defect's own relaxation in DD-RSH-CAM gained 0.01 eV at +1, 0.01 eV at 0, 0.02 eV at −1, 0.02 eV at −2 and 0.02 eV at −3.", "At a charge of 0 the defect can capture a hole from the valence-band top, which frees 1.26 eV. The atoms then move, by 1.7 amu^½ Å in mass-weighted distance, and give 0.17 eV to phonons, so the emission peaks at 1.10 eV. Of that relaxation, 0.03 eV is the correction for the cell's size, mostly for the ions' polarisation beyond it. The motion and its forces are only those within the cell. By the forces that set off that motion, the phonons' mean energy is 27 meV, and so the Huang–Rhys factor is 6.2. That makes the band 0.16 eV wide at half its height in the cold, and 0.23 eV at 300 K. The two states' parabolas cross 1.8 eV up, which is the classical barrier to capture without light. Any error in DD-RSH-CAM's gap passes into these energies. Stiff modes rule the phonons' mean energy, so the Huang–Rhys factor is a lower bound. This hybrid's light, as it's calculated here, wasn't checked against measurement.", "The charge 0 is stable by only 0.10 eV, which is within this method's error, so it may not be stable at all."]}, "run_times": ["HSE06 single point, with a search for lower states, in our DFT code, 2 runs (48 atoms): 89 to 221 s each on 8 vCPUs (AMD EPYC).", "HSE06 relaxation, with a search for lower states, in our DFT code, 6 runs (48 atoms): 96 to 589 s each on 8 vCPUs (AMD EPYC).", "HSE06 band edges of the host in our DFT code, 2 runs (8 atoms): 16 to 22 s each on 16 vCPUs (AMD EPYC, Intel Xeon).", "HSE06 relaxation of the host's own cell in our DFT code (8 atoms): 14 s on 8 vCPUs (AMD EPYC).", "DD-RSH-CAM single point, with a search for lower states, in our DFT code, 2 runs (48 atoms): 110 to 241 s each on 8 vCPUs (AMD EPYC).", "DD-RSH-CAM relaxation, with a search for lower states, in our DFT code, 6 runs (48 atoms): 134 to 1,312 s each on 8 vCPUs (AMD EPYC, Intel Xeon).", "DD-RSH-CAM band edges of the host in our DFT code, 2 runs (8 atoms): 21 to 25 s each on 16 vCPUs (AMD EPYC, Intel Xeon).", "DD-RSH-CAM relaxation of the host's own cell in our DFT code (8 atoms): 29 s on 8 vCPUs (Intel Xeon).", "HSE06 single point of a reference in our DFT code, 2 runs (1 to 4 atoms): 7 to 16 s each on 8 vCPUs (AMD EPYC).", "r²SCAN single point, with a search for lower states, in our DFT code, 4 runs (48 atoms): 27 to 194 s each on 8 vCPUs (AMD EPYC).", "r²SCAN single point of a reference in our DFT code, 2 runs (1 to 4 atoms): 2 to 4 s each on 8 vCPUs (AMD EPYC).", "G₀W₀ of the host in our DFT code (8 atoms): 9 s on 16 vCPUs (AMD EPYC).", "G₀W₀ of a doped supercell in our DFT code, 2 runs (48 atoms): 49 to 63 s each on 16 vCPUs (AMD EPYC, Intel Xeon)."]}